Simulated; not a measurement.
{"series": "Capture at the levels of Ta_Hf–Y_Hf in Hf₀.₅Zr₀.₅O₂ in hafnia's polar orthorhombic form, with Hf and Zr in alternate (001) planes", "what_changes": "the charge", "about": "These values are gathered from the members' own records, and the series may have further members that aren't given here. A pair of members is compared in the methods that have both. The methods disagree on it if two put it in opposite orders, each by more than any stated margin, and it's otherwise too close to tell if one is within that margin. Signs are counted likewise. A percentage is null where the mean size is within the margin. Agreement between methods doesn't show that they're right.", "quantities": [{"quantity": "the level above the valence band, in eV", "methods_and_checks": ["DFT, in supercells of 120 to 224 sites, with the screened hybrid HSE06, r²SCAN with 1/ε∞ of exact exchange (DD-r²SCAN), the middle-range hybrid HISS and plain r²SCAN. Each has its own band edges and its own curves, along the line between the two charges' minima. A small v is a vacancy. HSE06's levels passed their lab check, missing 55 measured ones, mostly in Si, Ge and GaN, by 0.13 eV on average (10% of the gap), while HISS's and r²SCAN's failed it. HSE06's differences within a host missed by 0.14 eV, nearly their own mean size, its only three in oxides were about 0.4 eV too shallow, and no gate oxide or silicon nitride was checked."], "members": [{"member": "(+1/0)", "note": "Its own record has further notes. It's outside the gap in r²SCAN. The search for starts, in HSE06 or r²SCAN, met a state well under its own lowest Ta_Hf–Y_Hf(+1), at this charge or another, in which the host had rearranged further or another defect had formed. That state wasn't taken as a start.", "HSE06": 0.47, "DD-r²SCAN": 0.83, "HISS": 0.9, "r²SCAN": -0.09}, {"member": "(0/-1)", "note": "Its own record has further notes.", "HSE06": 4.79, "DD-r²SCAN": 5.12, "HISS": 5.31, "r²SCAN": 4.06}, {"member": "(-1/-2)", "note": "-2 is never the stable charge. Its own record has further notes.", "HSE06": 5.26, "DD-r²SCAN": 5.59, "HISS": 5.94, "r²SCAN": 4.38}, {"member": "(-2/-3)", "note": "-2 is never the stable charge. -3 is never the stable charge. Its own record has further notes. It's outside the gap in r²SCAN.", "HSE06": 5.31, "DD-r²SCAN": 5.77, "HISS": 6.14, "r²SCAN": 4.51}], "agreement": {"margin": 0.03, "all methods": {"on_each_pair's_order": {"agree": 6, "disagree": 0}}, "DD-r²SCAN against HSE06": {"on_each_member's_sign": {"agree": 4, "disagree": 0}, "on_each_pair's_order": {"agree": 6, "disagree": 0}, "mean_difference": 0.37, "mean_absolute_difference_as_percent_of_the_mean_size": 9.3, "mean_absolute_difference_in_changes_between_members_as_percent_of_their_mean_size": 2.8}, "HISS against HSE06": {"on_each_member's_sign": {"agree": 4, "disagree": 0}, "on_each_pair's_order": {"agree": 6, "disagree": 0}, "mean_difference": 0.615, "mean_absolute_difference_as_percent_of_the_mean_size": 15.5, "mean_absolute_difference_in_changes_between_members_as_percent_of_their_mean_size": 9.1}, "r²SCAN against HSE06": {"on_each_pair's_order": {"agree": 6, "disagree": 0}, "mean_difference": -0.743, "mean_absolute_difference_as_percent_of_the_mean_size": 18.8, "mean_absolute_difference_in_changes_between_members_as_percent_of_their_mean_size": 6.9}}}, {"quantity": "the mean of the two charges' relaxation energies, in eV", "methods_and_checks": ["DFT, in supercells of 120 to 224 sites, with the screened hybrid HSE06, r²SCAN with 1/ε∞ of exact exchange (DD-r²SCAN), the middle-range hybrid HISS and plain r²SCAN. Each has its own band edges and its own curves, along the line between the two charges' minima. A small v is a vacancy. These missed their lab check: 20 in HSE06, mostly in GaN, were too large by 0.17 eV on average (53% of their mean), as an offset and not a factor, though changes within a host were good to 28%."], "members": [{"member": "(+1/0)", "note": "Its own record has further notes. HSE06's, DD-r²SCAN's and r²SCAN's rest on an extended curve.", "HSE06": 1.25, "DD-r²SCAN": 1.28, "HISS": 1.33}, {"member": "(0/-1)", "note": "Its own record has further notes. r²SCAN's rests on an extended curve.", "DD-r²SCAN": 0.9, "HISS": 0.97, "r²SCAN": 0.71}, {"member": "(-1/-2)", "note": "-2 is never the stable charge. Its own record has further notes. r²SCAN's rests on an extended curve.", "HSE06": 0.76, "DD-r²SCAN": 0.83, "HISS": 0.91, "r²SCAN": 0.61}, {"member": "(-2/-3)", "note": "-2 is never the stable charge. -3 is never the stable charge. Its own record has further notes. HSE06's, DD-r²SCAN's, HISS's and r²SCAN's rest on an extended curve."}]}, {"quantity": "the classical barrier to capturing an electron, in eV, where the level is in the gap and the curves give one under 2.5", "methods_and_checks": ["DFT, in supercells of 120 to 224 sites, with the screened hybrid HSE06, r²SCAN with 1/ε∞ of exact exchange (DD-r²SCAN), the middle-range hybrid HISS and plain r²SCAN. Each has its own band edges and its own curves, along the line between the two charges' minima. A small v is a vacancy. These missed their lab check: half of 16 in HSE06 were 0.12 to 2.3 eV where the measured activation energy is under 0.09, so a high one doesn't show that the real capture is slow."], "members": [{"member": "(+1/0)", "note": "Its own record has further notes. HSE06's rests on an extended curve."}, {"member": "(0/-1)", "note": "Its own record has further notes. DD-r²SCAN's and r²SCAN's rest on an extended curve.", "HSE06": 0.0, "DD-r²SCAN": 0.04, "HISS": 0.01, "r²SCAN": 0.03}, {"member": "(-1/-2)", "note": "-2 is never the stable charge. Its own record has further notes.", "HSE06": 0.05, "DD-r²SCAN": 0.0, "HISS": 0.03}, {"member": "(-2/-3)", "note": "-2 is never the stable charge. -3 is never the stable charge. Its own record has further notes. HSE06's and HISS's rest on an extended curve."}]}]}